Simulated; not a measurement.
{"formula": "Ge2IBr3", "space_group": "C2/m", "property": "refractive index and optical absorption", "method": {"name": "r²SCAN+rVV10 by independent particles, moved to HSE06's gap, without excitons, local fields, phonons or spin–orbit coupling", "program": "dft", "known_error": "In our tests on 54 crystals with direct gaps over 1.2 eV, it missed the refractive index measured below the gap by 3% on average, while Abbe numbers were about a quarter too high, and absorption near the edge was often only half the measured."}, "notes": ["Local fields would lower the index and the absorption most for light polarised perpendicular to its layers. In our tests on four layered semiconductors, that index less the one within the layers was 0.2 to 0.6 too high, so a large birefringence may be half the real one, and a small one many times too small or of the wrong sign. If p, d or f levels of I form a band edge, spin–orbit coupling mixes them, which can brighten a weak or forbidden transition, though not one that parity forbids, and can shrink the spread between polarisations.", "The onsets share the error of HSE06's gap. In our tests on 31 oxides and halides of Zn, Cd, Ga, In, Ge, Sn or Sb, HSE06's gap was nearly always narrower than the measured one, by 0.55 eV on average.", "Coordinates of k are in the reciprocal axes of the conventional cell.", "The remaining notes are on the crystal's structure and ground state.", "The gap of a halide in r²SCAN+rVV10 is typically 25 to 35% too narrow, by our tests."], "caution": "Some of these results are doubtful; see the notes after them.", "structure": {"cell": {"a": 17.557, "b": 4.058, "c": 14.27, "beta": 131.95}, "sites": [["Ge", "4i", 0.2458, 0, 0.3764], ["Ge", "4i", 0.2344, 0, 0.8669], ["I", "4i", 0.3832, 0, 0.8142], ["Br", "4i", 0.1308, 0, 0.9425], ["Br", "4i", 0.1282, 0, 0.4271], ["Br", "4i", 0.3809, 0, 0.3044]], "relaxed_in": "r²SCAN+rVV10", "starting_structure": "a calculated one from the Alexandria database"}, "values": {"refractive_index_at_long_wavelengths": 2.46, "electronic_permittivity": 6.07, "refractive_index_at_589_nm": 2.65, "refractive_index_at_589_nm_by_polarisation": {"at 22° from a": 2.53, "at 19° from c": 2.68, "along b": 2.73}, "birefringence_at_long_wavelengths": 0.149, "birefringence_at_589_nm": 0.196, "abbe_number": 10, "onset_of_direct_absorption_at_1_per_μm_eV": 3.03, "onset_above_band_gap_eV": 0.29, "onset_of_direct_absorption_at_10_per_μm_eV": 3.62, "direct_absorption_at_589_nm_per_μm": 0, "efficiency_of_an_ideal_solar_cell_0.5_μm_thick_by_direct_absorption_percent": 4.8}, "ground_state": {"method": "r²SCAN+rVV10", "program": "dft", "energy_above_hull_meV_per_atom": 17, "magnetic_order": "none"}, "notes_on_the_results": {"notes": ["Every transition is moved up by 0.48 eV, which makes the least direct gap 2.78 eV, as in HSE06. The band gap in HSE06 is 2.73 eV, and without phonons nothing is absorbed between the two.", "The transition across r²SCAN+rVV10's least direct gap, at the zone-boundary point k = (1, 0, −1), is weak: its Kane energy 2|p|²/m is 0.62 eV, as a mean over polarisations. The first transition at that point whose mean Kane energy is 1 eV or more lies 1.07 eV higher.", "Some polarisation reaches 1 per μm at 2.81 eV, and at 3.33 eV all of them do, a spread of 0.52 eV. The first polarisation lies at 55° from a and the last at 12° from c, 89° apart.", "Up to 10 eV, the mean ε₂, smoothed by 0.1 eV, has a peak of 13 at 5.0 eV.", "Sunlight (AM1.5G) offers 3.7 mA/cm² above the band gap of 2.73 eV, of which a film 500 nm thick on a mirror, with no reflection at its front, absorbs 2.2. With only the radiative loss of a perfect absorber with that gap, a film's efficiency would be 4.8%.", "Spin–orbit coupling, which is left out, narrows the least direct gap by 0.12 eV, and may move the onsets by as much. The Abbe number would be lower, with the edge so near to blue light."]}, "run_times": {"this_property": ["HSE06 single point with band energies (12 atoms, 36 k-points, bands at 6 k-points): 16 s on 16 vCPUs (AMD EPYC).", "r²SCAN+rVV10 single point with independent-particle optics (12 atoms, 48 k-points, 132 bands, k·p interpolation between the k-points): 68 s on 4 vCPUs (Intel Xeon).", "r²SCAN+rVV10 single point with independent-particle optics (12 atoms, 48 k-points, 1 k-point for the optics, 24 empty bands): 37 s on 4 vCPUs (Intel Xeon).", "Together these used 11 vCPU-minutes."]}}